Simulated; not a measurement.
{"formula": "Sc4Rh3Al16", "space_group": "P4/mmm", "property": "electric field gradients and quadrupole couplings", "method": {"name": "r²SCAN", "program": "dft", "known_error": "In our tests on 74 crystals, 83 quadrupole couplings of various elements lay typically 10% from the measured ones, and within 25% four times in five, though small ones can be far off."}, "notes": ["The gradients are for atoms at rest. Vzz is the tensor's principal value of largest size. A coupling is the size of eQVzz/h, for the isotope's tabulated quadrupole moment Q (Stone, IAEA, INDC(NDS)-0833, 2021). A site's number counts its element's sites in the structure's order."], "caution": "Some of these results are doubtful; see the notes after them.", "values": {"sites": {"Sc": {"Vzz_1e21_V_per_m2": 1.17, "asymmetry": 0.58, "isotope": "45Sc", "quadrupole_coupling_size_MHz": 6.23, "highest_NQR_line_MHz": 1.29}, "Rh1": {"Vzz_1e21_V_per_m2": -2.44, "asymmetry": 0.0}, "Rh2": {"Vzz_1e21_V_per_m2": -1.54, "asymmetry": 0.28}, "Al1": {"Vzz_1e21_V_per_m2": -1.49, "asymmetry": 0.0, "Vzz_axis": "along c (towards a neighbouring Rh)", "isotope": "27Al", "quadrupole_coupling_size_MHz": 5.27, "highest_NQR_line_MHz": 1.58}, "Al2": {"Vzz_1e21_V_per_m2": 1.16, "asymmetry": 0.0, "Vzz_axis": "along c", "isotope": "27Al", "quadrupole_coupling_size_MHz": 4.1, "highest_NQR_line_MHz": 1.23}, "Al3": {"Vzz_1e21_V_per_m2": 1.73, "asymmetry": 0.09, "Vzz_axis": "along c", "isotope": "27Al", "quadrupole_coupling_size_MHz": 6.14, "highest_NQR_line_MHz": 1.84}, "Al4": {"Vzz_1e21_V_per_m2": 3.76, "asymmetry": 0.38, "Vzz_axis": "at 86° to its shortest bond (to Rh)", "isotope": "27Al", "quadrupole_coupling_size_MHz": 13.3, "highest_NQR_line_MHz": 3.89}}}, "structure": {"cell": {"a": 5.984, "c": 10.941}, "sites": [["Sc", "4i", 0, 0.5, 0.1893], ["Rh", "1a", 0, 0, 0], ["Rh", "2e", 0, 0.5, 0.5], ["Al", "2g", 0, 0, 0.2181], ["Al", "2h", 0.5, 0.5, 0.1943], ["Al", "4j", 0.2816, 0.2816, 0], ["Al", "8r", 0.2505, 0.2505, 0.3767]], "relaxed_in": "r²SCAN", "starting_structure": "a calculated one from the Alexandria database"}, "ground_state": {"method": "r²SCAN", "program": "dft", "energy_above_hull_meV_per_atom": 40, "magnetic_order": "none"}, "notes_on_the_results": {"notes": ["By Löwdin's projections, Al1's p orbital along the axis of Vzz holds 0.79 electrons, and the two across it 0.77 each on average; Al3's p orbital along the axis of Vzz holds 0.72 electrons, and the two across it 0.77 each on average; Al4's p orbital along the axis of Vzz holds 0.58 electrons, and the two across it 0.80 each on average. These counts move charge from anions to cations, so they compare only between sites with like neighbours, and to about 0.03 electron. In our tests such counts followed large changes of a gradient, but not always those of about 10%.", "At Sc, Rh1 and Rh2, a coarser mesh of k-points may change the gradient by up to a quarter, or by 0.04 × 10²¹ V/m² where it is small."]}, "run_times": {"this_property": ["r²SCAN single point with electric field gradients, 2 runs (23 atoms): 9 s (216 k-points) and 13 s (486 k-points) on 16 vCPUs (AMD EPYC).", "r²SCAN single point (23 atoms, 216 k-points): 12 s on 16 vCPUs (AMD EPYC).", "Together these used 9.1 vCPU-minutes."]}}